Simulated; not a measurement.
{"formula": "Tl3PuF7", "space_group": "Cm", "property": "refractive index and optical absorption", "method": {"name": "r²SCAN by independent particles, moved to HSE06's gap, without excitons, local fields, phonons or spin–orbit coupling", "program": "dft", "known_error": "We have no test on magnets, and in our tests on 54 other crystals with direct gaps over 1.2 eV, it missed the refractive index measured below the gap by 3% on average."}, "notes": ["In a magnet one shift for all transitions is crude, and those within an ion's own shell, which colour many such crystals, are missing. With Tl and Pu, spin–orbit coupling could lower the edge by anything from almost nothing to about 1.2 eV, and no value from this spectrum is corrected for that. If p, d or f levels of Tl and Pu form a band edge, spin–orbit coupling mixes them, which can brighten a weak or forbidden transition, though not one that parity forbids, and can shrink the spread between polarisations. r²SCAN misplaces the f levels of Pu, so the transitions from or to them are unreliable.", "Spin–orbit coupling, which is left out, splits a partly filled f shell, and may change the gap and this spectrum markedly.", "The onsets share the error of HSE06's gap. We have no test on such magnets, and in our tests on four magnetic dioxides of actinides HSE06 missed the measured gap by 0.3 eV on average.", "Coordinates of k are in the reciprocal axes of the conventional cell.", "The remaining notes are on the crystal's structure and ground state.", "A partly filled 5f shell has several states in r²SCAN, and a calculation can end in one that is up to 0.1 eV per atom above the lowest, with another gap and another ranking of the magnetic orders.", "r²SCAN puts the filled 5f levels of plutonium too high and the empty ones too low, so the real gap may be much wider than r²SCAN's, as it was by 1.5 to 2 eV in our tests of three dioxides.", "r²SCAN can choose the wrong magnetic order, or give one to a crystal that really has none."], "caution": "The crystal's structure or ground state is in some doubt; see the notes after the results.", "values": {"refractive_index_at_long_wavelengths": 1.74, "electronic_permittivity": 3.03, "refractive_index_at_589_nm": 1.78, "refractive_index_at_589_nm_by_polarisation": {"perpendicular to the bc plane": 1.74, "along b": 1.78, "along c": 1.8}, "birefringence_at_long_wavelengths": 0.048, "birefringence_at_589_nm": 0.057, "abbe_number": 29, "onset_of_direct_absorption_at_1_per_μm_eV": 3.19, "onset_above_band_gap_eV": 0.06, "onset_of_direct_absorption_at_10_per_μm_eV": 5.92, "direct_absorption_at_589_nm_per_μm": 0, "efficiency_of_an_ideal_solar_cell_0.5_μm_thick_by_direct_absorption_percent": 2.0}, "structure": {"cell": {"a": 8.532, "b": 8.444, "c": 7.022, "beta": 118.59}, "sites": [["Tl", "2a", 0, 0, 0], ["Tl", "4b", -0.0059, 0.2471, 0.5257], ["Pu", "2a", 0.5431, 0, 0.0624], ["F", "2a", 0.3964, 0, 0.2555], ["F", "2a", 0.6298, 0, 0.8081], ["F", "2a", 0.8491, 0, 0.234], ["F", "4b", 0.1362, 0.2763, 0.2553], ["F", "4b", 0.3608, 0.1777, 0.8469]], "relaxed_in": "r²SCAN", "starting_structure": "a calculated one from the Alexandria database"}, "ground_state": {"method": "r²SCAN", "program": "dft", "energy_above_hull_meV_per_atom": 10, "magnetic_order": "ferromagnetic", "kind_of_order_is_decided_in_this_method": false}, "notes_on_the_results": {"notes": ["Every transition is moved up by 1.51 eV, which makes the least direct gap 3.16 eV, as in HSE06. The band gap in HSE06 is 3.13 eV, and without phonons nothing is absorbed between the two.", "The transition across r²SCAN's least direct gap, at a point near k = (0, 0.71, 0.5), is forbidden or nearly so: its Kane energy 2|p|²/m is under 0.01 eV. No transition at that point up to 3.0 eV higher has a mean Kane energy of 1 eV.", "Some polarisation reaches 1 per μm at 3.17 eV, and each has done so by 3.67 eV. But they don't all reach it at once until 4.09 eV.", "Up to 10 eV, the mean ε₂, smoothed by 0.1 eV, has peaks of 0.45 at 4.3 eV, 3.3 at 6.9 eV and 3.8 at 8.1 eV.", "Sunlight (AM1.5G) offers 1.2 mA/cm² above the band gap of 3.13 eV, of which a film 500 nm thick on a mirror, with no reflection at its front, absorbs 0.8. With only the radiative loss of a perfect absorber with that gap, a film's efficiency would be 2.0%.", "The remaining notes are on the crystal's structure and ground state.", "The crystal's relaxation moved far from the starting structure.", "The ground state's moments on plutonium are the spins alone, without the orbital moments that spin–orbit coupling brings. The real moments on plutonium, and their order, may be quite different, or they may vanish.", "The magnetic order is undecided, since the lowest states are too close to rank with confidence."]}, "run_times": {"this_property": ["HSE06 single point with band energies, 2 runs (11 atoms, 36 k-points, bands at 8 k-points, spin-polarised): 4.0 to 16 min each on 16 vCPUs.", "PBEsol+U single point, 2 runs (11 atoms, 12 k-points, spin-polarised): 22 to 45 s each on 4 vCPUs (Intel Xeon).", "PBEsol+U search for the lowest filling of the orbitals (11 atoms, 12 k-points, spin-polarised, light settings): 84 s on 4 vCPUs (Intel Xeon).", "HSE06 single point with band energies, with its SCF unconverged (11 atoms, 36 k-points, bands at 8 k-points, spin-polarised): 53 s on 16 vCPUs (AMD EPYC).", "r²SCAN single point with independent-particle optics, 2 runs (11 atoms, 6×6×6 k-mesh, spin-polarised): 65 s (1 k-point for the optics, 31 empty bands) and 4.9 min (56 empty bands, k·p interpolation between the k-points) on 16 vCPUs (AMD EPYC).", "Together these used 7.3 vCPU-hours."]}}